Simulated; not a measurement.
{"formula": "Cu2GeS3", "space_group": "Imm2", "property": "point defect", "of": {"defect": "interstitial Cu"}, "method": {"name": "r²SCAN supercell at one k-point, searched from several starting structures in PBEsol, corrected for its size, and set against HSE06's band edges", "program": "VASP 6.6.1, with our DFT code for the band edges and the permittivity, and pydefect 0.10.1 for the correction", "known_error": "This sort of defect wasn't checked systematically, but donors' levels deeper than 0.1 eV were 0.4 eV from measured ones on average, and anion vacancies' 0.6 eV; formation energies were 0.5 eV off for Schottky and Frenkel pairs, nearly all in halides, and a like calculation of neutral oxygen vacancies was 0.8 eV off; those tests had no host whose gap r²SCAN closes."}, "notes": ["Charges from +3 to −1 were calculated, in a supercell of 54 atoms whose images lie 11.1 Å apart. There, at one mean-value k-point, away from Γ, VASP relaxed twelve defect structures with PBEsol, and then, with r²SCAN, the best at each charge that the defect held. A relaxation stops, often at its first step in the second functional, once it is predicted to gain under 4 meV more in the first or 8 meV in the second, and that gain is counted. One that runs out of steps may have up to 50 meV left. The size correction (after Kumagai and Oba) uses a static permittivity of 9.1 to 12.6 by axis, from our DFT code's perturbation theory with r²SCAN. That functional gives this crystal next to no gap, so the permittivity is a rough one, from a coarse k-mesh that avoids the points of high symmetry, and with the response to a field in HSE06.", "Where Cu has a partly filled d or f shell, its levels are less sure, since r²SCAN misplaces such a shell.", "The remaining notes are on the crystal's structure and ground state.", "r²SCAN puts Cu's and Ag's filled d levels too high, so such a compound's gap is typically 0.6 to 1.1 eV too narrow, and can close."], "caution": "Some of these results are doubtful; see the notes after them.", "values": {"host_band_gap_eV": 0.65, "stable_charges": [1, 0], "transition_levels": [{"charges": "+1/0", "above_valence_band_eV": 0.62, "below_conduction_band_eV": 0.02, "kind": "shallow donor"}], "formation_energy_with_fermi_level_at_valence_band_top_eV": {"+1": 1.17, "0": 1.79, "-1": 2.96}, "formation_energy_with_fermi_level_in_mid_gap_eV": 1.49, "growth_for_these_energies": {"favours_the_defect": "most", "chemical_potentials_from_elements_at_0_K_eV": {"Cu": -0.35}, "in_equilibrium_with": ["the phases into which the crystal would decompose, in its place", "elemental Ge", "solid GeS₂ from the Materials Project", "solid Cu₅Ge₂S₇ (structure by analogy)"]}}, "structure": {"cell": {"a": 3.748, "b": 11.105, "c": 5.277}, "sites": [["Cu", "4d", 0, 0.3334, 0], ["Ge", "2a", 0, 0, 0.0304], ["S", "2b", 0, 0.5, 0.2591], ["S", "4d", 0, 0.1678, 0.2562]], "relaxed_in": "r²SCAN", "starting_structure": "a calculated one from the Materials Project"}, "ground_state": {"method": "r²SCAN", "program": "our DFT code", "energy_above_hull_meV_per_atom": 11, "magnetic_order": "none"}, "notes_on_the_results": {"notes": ["Aligned by the mean electrostatic potential, HSE06's valence-band top lies 0.62 eV below r²SCAN's, and its conduction-band bottom 0.04 eV above r²SCAN's, whose bands overlap by 0.02 eV with the supercell's settings. Since its bands meet or nearly do, r²SCAN's edges needn't be the same states as HSE06's, so whatever rests on them is rough. Unless it is said below, a deep level stays put while those edges move, so its depth changes by that edge's shift.", "The level (+1/0) is shallow: no deeper state of its electron was found by a search that began in PBEsol, and a hydrogen-like model with a calculated band mass of 0.18 free-electron masses binds it by roughly 0.023 eV. No negative state was found to be stable in the gap (though the crossing (+1/−1) lies only 0.25 eV inside the conduction band).", "At a charge of +1, it has 3 S at 2.19 to 2.46 Å and 3 Cu at 2.42 to 2.47 Å, and one Cu atom has moved 0.8 Å away from it.", "At a charge of −1 it or the atoms near it can rearrange, but the best such structure that was found misses being stable by 0.52 eV where it comes nearest: it has 3 S at 2.28 to 2.39 Å, 3 Cu at 2.43 Å and 1 Ge at 2.43 Å.", "These energies put the crystal 11 meV per atom above its competing phases of other formulas, which is within the functional's error, so it is taken as level with them, which narrows the chemical potentials' range or fixes them. From its element at 0 K, whatever else that would form, it costs 0.35 eV less.", "Only its likeliest places were calculated, so a lower one may have been missed. With so narrow a gap in r²SCAN the bands are far from parabolic, so the band mass is rough, and so is a shallow level's depth. Only the nearest neighbours are listed, so longer bonds may be left out.", "Another form of this crystal is 2 meV per atom lower, so this one may be unstable to a distortion that this supercell can't hold."]}, "run_times": {"this_property": ["Our DFT code, r²SCAN single point (6 atoms, 72 k-points): 6 s on 4 vCPUs (AMD EPYC).", "Our DFT code, HSE06 single point with band energies, 2 runs (6 atoms, 135 k-points): 45 s (bands at 2 k-points) and 61 s (bands at 4 k-points) on 16 vCPUs (AMD EPYC).", "Our DFT code, HSE06 single point (6 atoms, 135 k-points): 24 s on 16 vCPUs (AMD EPYC).", "Our DFT code, r²SCAN single point with band energies (6 atoms, 243 k-points, bands at 4 k-points): 8 s on 4 vCPUs (AMD EPYC).", "Our DFT code, r²SCAN DFPT permittivity and Born charges with their ground state, stopped by an error (6 atoms, 72 k-points): 63 s on 16 vCPUs (AMD EPYC).", "Our DFT code, HSE06 DFPT permittivity and Born charges with their ground state (6 atoms, 72 k-points): 11 min on 16 vCPUs (AMD EPYC).", "Our DFT code, r²SCAN DFPT Γ-point phonons with their ground state (6 atoms, 72 k-points): 5.8 min on 4 vCPUs (AMD EPYC).", "pydefect, finite-size charge corrections, 11 runs: 2 to 3 s each on 4 vCPUs, summing to 23 s.", "Its runs, timed or not, include those on the perfect crystal, and any on an element, but not those behind its hull of competing phases."]}}